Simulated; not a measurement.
{"formula": "TlAg2RuBr8", "space_group": "P2/m", "property": "relaxed structure and formation energy", "method": {"name": "r²SCAN+rVV10", "program": "dft", "known_error": "On layered crystals in our tests, it missed measured formation enthalpies by 0.08 eV per atom and volumes by 1.9% on average. Its competing phases and elements may have used any of our builds. Put on one zero, their energies agreed within 0.13 meV per atom in nine of ten, but about one magnetic run in fifty ended in another state."}, "notes": ["A learned potential took the relaxation's first steps, and DFT finished it. No distortion of lower symmetry was looked for, except any that an order of spins or orbitals brings, so the crystal may be unstable against one.", "The values with spin–orbit coupling rest on a further run, with no atom moved and the spins started along c. All the others leave it out.", "The hull is built from a list of measured and predicted phases of these elements, in the same method. Most of those were relaxed by a learned potential and then loosely by DFT, which in a few left the potential's cell as it was.", "In our tests the cohesive energies of 22 transition metals missed by 0.4 eV per atom on average, and a compound carries its elements' errors in proportion.", "Without spin–orbit coupling, which lowers free atoms of Tl, Pb, Bi and Po, the cohesive energy is too high.", "A label such as Br1 counts that element's sites, in the structure's order.", "The formation energy is relative to hcp Tl, fcc Ag, hcp Ru and solid Br₂.", "Our list of phases has no other structure of this formula, so none was compared.", "Without a U, r²SCAN+rVV10 can turn an insulating oxide or halide with moments into a metal.", "The magnetic orders were compared without spin–orbit coupling, which is strong on Ru, and can change which is lowest.", "r²SCAN+rVV10 can give a metal moments that are too large, or that the real one lacks, and can choose the wrong order."], "caution": "Some of these results are doubtful; see the notes after them.", "structure": {"cell": {"a": 6.414, "b": 7.93, "c": 6.994, "beta": 111.63}, "sites": [["Tl", "1a", 0, 0, 0], ["Ag", "2k", 0, 0.2492, 0.5], ["Ru", "1b", 0, 0.5, 0], ["Br", "2m", 0.2577, 0, 0.7482], ["Br", "2n", 0.2221, 0.5, 0.7757], ["Br", "4o", 0.2533, 0.2774, 0.2202]], "relaxed_in": "r²SCAN+rVV10", "before_relaxation": {"source": "a calculated one from the Alexandria database", "space_group": "P2/m", "cell": {"a": 6.852, "b": 8.077, "c": 7.24, "beta": 109.01}, "sites": [["Tl", "1a", 0, 0, 0], ["Ag", "2k", 0, 0.2472, 0.5], ["Ru", "1b", 0, 0.5, 0], ["Br", "2m", 0.236, 0, 0.7332], ["Br", "2n", 0.1948, 0.5, 0.7621], ["Br", "4o", 0.2359, 0.2799, 0.199]]}}, "values": {"formation_energy_eV_per_atom": -0.481, "energy_above_hull_meV_per_atom": 1, "cohesive_energy_eV_per_atom": 2.75, "band_gap_eV": 0.0, "states_at_fermi_level_per_eV_per_atom": 0.27, "unenhanced_sommerfeld_coefficient_mJ_per_K2_per_mol_of_atoms": 0.63, "density_g_per_cm3": 5.83, "volume_Å3_per_atom": 27.56, "magnetic_order": "antiferromagnetic", "kind_of_order_is_decided_in_this_method": true, "net_moment_μB_per_formula_unit": 0.0, "formation_energy_with_spin_orbit_eV_per_atom": -0.472, "band_gap_with_spin_orbit_eV": 0.0, "states_at_fermi_level_with_spin_orbit_per_eV_per_atom": 0.24, "dimensions_of_bonding": 2, "is_polar": false, "nearest_neighbours_Å": {"Ru–Br": 2.48, "Ag–Br": 2.75, "Tl–Br": 2.82}, "neighbours": {"Tl": "6 Br (2 at 2.82 and 4 at 2.83 Å) [TlBr₆ octahedron, angles 78 to 102°]", "Ag": "6 Br (2 at 2.75, 2 at 2.77 and 2 at 2.98 Å) [AgBr₆ octahedron, angles 76 to 98°]", "Ru": "6 Br (2 at 2.48 and 4 at 2.51 Å) [RuBr₆ octahedron]", "Br1": "2 Ag at 2.75 Å and 1 Tl at 2.82 Å", "Br2": "1 Ru at 2.48 Å and 2 Ag at 2.77 Å", "Br3": "1 Ru at 2.51 Å, 1 Tl at 2.83 Å and 1 Ag at 2.98 Å"}, "shortest_distances_of_other_pairs_Å": {"Ag–Ag": 3.95, "Tl–Ru": 3.96}, "lowest_mixture_of_other_formulas": [{"formula": "Ag5Br6", "space_group": "C2/m", "share_of_atoms": 0.367, "formation_energy_eV_per_atom": -0.418, "structure_is_from": "Alexandria"}, {"formula": "RuBr4", "space_group": "Pbca", "share_of_atoms": 0.271, "formation_energy_eV_per_atom": -0.344, "structure_is_by_analogy": true}, {"formula": "Tl2RuBr6", "space_group": "P2_1/c", "share_of_atoms": 0.263, "formation_energy_eV_per_atom": -0.677, "structure_is_from": "Alexandria"}, {"formula": "TlBr3", "space_group": "C2/m", "share_of_atoms": 0.1, "formation_energy_eV_per_atom": -0.577, "structure_is_by_analogy": true}], "energy_above_that_mixture_meV_per_atom": 1}, "notes_on_the_results": {"notes": ["The states at the Fermi level are averaged over about 0.1 eV. Its bands overlap so little that this average may be what gives it most of them, so they and the Sommerfeld coefficient are only rough.", "Through its 6 Br, Tl shares edges with 4 Ag and 2 Ru. Through its 6 Br, Ag shares edges with 2 Tl, 2 Ag and 2 Ru. Through its 6 Br, Ru shares edges with 2 Tl and 4 Ag.", "The strongest bonds, judged by their lengths, form layers, and the shortest contact between those is Br–Br at 3.74 Å.", "It has no gap, as the valence and conduction bands overlap, by at least 0.03 eV.", "With spin–orbit coupling any gap is at most 0.03 eV."]}, "run_times": {"relaxation_and_ground_state": ["The learned potential PET-MAD, first guess at the structure, which DFT may not use (12 atoms): 19 s on 4 vCPUs (Intel Xeon).", "r²SCAN+rVV10 single point, 2 runs (12 atoms): 11 s (60 k-points, light settings) and 20 s (36 k-points, spin-polarised) on 4 vCPUs (Intel Xeon).", "r²SCAN+rVV10 single point, 24 runs (spin-polarised, light settings): from 6 s (12 atoms, 60 k-points) to 38 s (48 atoms, 18 k-points) on 16 vCPUs, summing to 5.3 min.", "r²SCAN+rVV10 relaxation, 4 runs (spin-polarised): from 28 s (12 atoms, 336 k-points, 2 steps) to 63 s (24 atoms, 168 k-points, 5 steps) on 16 vCPUs, summing to 2.9 min.", "r²SCAN+rVV10 single point with band energies, 3 runs (24 atoms, 168 k-points, spin-polarised): from 67 s (bands at 60 k-points) to 90 s (bands at 112 k-points) on 16 vCPUs (AMD EPYC), summing to 3.9 min.", "r²SCAN+rVV10 single point with density of states (24 atoms, 36 k-points, 288-point k-mesh for the density of states, spin-polarised): 63 s on 16 vCPUs (AMD EPYC).", "r²SCAN+rVV10+SOC single point with density of states (24 atoms, 36 k-points, 288-point k-mesh for the density of states): 17 min on 16 vCPUs (AMD EPYC).", "r²SCAN+rVV10+SOC single point with band energies (24 atoms, 36 k-points, bands at 14 k-points): 72 s on 16 vCPUs (Intel Xeon).", "Together these used 8.5 vCPU-hours."]}}